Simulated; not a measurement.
{"formula": "NaCd2AlSe4", "space_group": "I-42m", "property": "Bader charges", "method": {"name": "r²SCAN+rVV10, with Bader's analysis of the density", "program": "our DFT code", "known_error": "In our tests on over 100 crystals, our DFT code's and VASP's mean charges of an element differed by 0.01 e in the median, and by about 0.3 e at most, in perchlorates, where our DFT code's match a calculation with all the electrons."}, "notes": ["A Bader charge is not an oxidation state: in a salt it's usually smaller, and in an alloy it also counts how the atoms share the space.", "Our own script averages the atoms' charges, and gives any maximum of the density on a bond between two like atoms of a non-metal or metalloid to those atoms.", "The remaining notes are on the crystal's structure and ground state.", "The gap in r²SCAN+rVV10 is typically 20 to 30% too narrow, by our tests."], "structure": {"cell": {"a": 6.333, "c": 10.834}, "sites": [["Na", "2a", 0, 0, 0], ["Cd", "4d", 0, 0.5, 0.25], ["Al", "2b", 0, 0, 0.5], ["Se", "8i", 0.2228, 0.2228, 0.3801]], "relaxed_in": "r²SCAN+rVV10", "starting_structure": "a calculated one from the Alexandria database"}, "values": {"mean_charges_e": {"Na": 0.84, "Cd": 0.82, "Al": 2.25, "Se": -1.18}, "mean_basin_volumes_Å3": {"Na": 10.3, "Cd": 22.3, "Al": 6.1, "Se": 39.0}}, "ground_state": {"method": "r²SCAN+rVV10", "program": "our DFT code", "energy_above_hull_meV_per_atom": 14, "magnetic_order": "none"}, "run_times": {"this_property": ["Our DFT code, r²SCAN+rVV10 single point with Bader charges (8 atoms, 200 k-points): 37 s on 4 vCPUs (Intel Xeon)."]}}